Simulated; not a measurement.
{"formula": "ScNi3P2", "space_group": "C2/m", "property": "optical response and colour of a metal", "method": {"name": "r²SCAN", "program": "dft", "known_error": "In our tests on 21 metals, its reflectance near 633 nm missed the measured one by 4 percentage points in the median, but by 19 to 28 in copper, TiN and AuAl₂, and in an earlier test by 38 in VN."}, "notes": ["The spectrum is that of independent particles, without local fields or spin–orbit coupling. The free electrons' damping isn't calculated, but taken as 0.1 eV. The transitions between bands are smeared by 0.1 eV, and their lifetimes, which would smooth peaks and dips, are left out.", "A reflectance is a flat surface's at normal incidence, and the colour is that of its mirror reflection in daylight. They and ε are means over polarisations. The film is free-standing and has that mean ε, and the sunlight is AM1.5G. The sphere is far smaller than the wavelength, and a value for a range is a mean over photon energy.", "The lowest plasmon is taken as the first energy at which ε₁ rises through zero with an ε₂ under 2, or under 5 if that zero is sharp. The strongest peak of energy loss can lie far higher. Over 8 eV ε₁ often grazes zero, so the plasmon can be many eV wide, and another zero could have counted. Its energy hasn't been tested against measurement."], "values": {"unscreened_plasma_energy_of_free_electrons_eV": 2.37, "least_unscreened_plasma_energy_over_polarisations_eV": 1.87, "polarisation_of_plasmon_and_onset": "in the direction in which the crystal conducts best", "lowest_plasmon_eV": 19.92, "interband_onset_eV": null, "reflectance_percent": {"450 nm": 45, "550 nm": 48, "633 nm": 49, "650 nm": 49}, "permittivity_at_633_nm": {"ε1": 3.2, "ε2": 18}, "interband_ε2": {"0.5 eV": 49, "0.75 eV": 42, "1 eV": 37, "1.25 eV": 26, "1.5 eV": 21, "2 eV": 18, "3 eV": 12, "5 eV": 7.7}, "colour_CIELAB": {"L*": 75, "a*": 0, "b*": 3, "C*": 3}, "sunlight_absorbed_by_an_opaque_piece_percent": 47, "daylight_through_a_10_nm_film_percent": 28, "width_of_hyperbolic_range_eV": 0.0, "absorption_of_a_small_sphere_in_water_um2_per_um3": {"400 to 700 nm": 16, "700 to 1350 nm": 5.8}, "mean_interband_ε2_from_800_to_2500_nm": 34}, "structure": {"cell": {"a": 14.643, "b": 3.593, "c": 8.923, "beta": 106.83}, "sites": [["Sc", "2a", 0, 0, 0], ["Sc", "4i", 0.1531, 0, 0.699], ["Ni", "2d", 0, 0.5, 0.5], ["Ni", "4i", 0.0426, 0, 0.3339], ["Ni", "4i", 0.2192, 0, 0.3915], ["Ni", "4i", 0.3219, 0, 0.0327], ["Ni", "4i", 0.3757, 0, 0.7962], ["P", "4i", 0.2, 0, 0.1344], ["P", "4i", 0.3614, 0, 0.5437], ["P", "4i", 0.4629, 0, 0.2126]], "relaxed_in": "r²SCAN", "starting_structure": "a calculated one from the Alexandria database"}, "ground_state": {"method": "r²SCAN", "program": "dft", "energy_above_hull_meV_per_atom": 0, "magnetic_order": "none"}, "notes_on_the_results": {"notes": ["The free electrons' plasma energy is 2.37 eV (2.9 along b, 2.3 at 40° from c and 1.9 at 23° from a). The plasmon is given for light polarised in the direction in which the crystal conducts best. That polarisation's ε₁ first rises through zero at 0.75 eV, but with an ε₂ of 36 that is too damped to count as a plasmon. The lowest zero that is sharp, or has little loss, is the plasmon at 19.92 eV.", "For light polarised in the direction in which the crystal conducts best, the ε₂ of the transitions between bands is already over 1 at 0.3 eV, the lowest energy that is looked at, so no onset is given. A clear window, in which it stays under 1 just above the plasmon, is looked for only where the plasmon lies under 5 eV.", "At 633 nm, depending on the polarisation, the reflectance runs from 48 to 50%, a contrast of 3 points by the unrounded values.", "The absorption of a small sphere of it in water has no strong, clear peak between 0.5 and 5 eV, but rises to 51 μm² per μm³ by 5 eV. The sphere's plasmon needs ε₁ near −3.5 and a small ε₂.", "From 0.90 eV to 1.89 eV, ε₁ is negative for one polarisation and positive for another, and that is the widest of several such stretches. But to count as hyperbolic it has to be larger in size than ε₂ in both, and no such range is 0.05 eV wide. Within that stretch it comes nearest at 1.28 eV, where ε is −5.6 + 28i at 39° from a and 4.5 + 20i along b."]}, "run_times": {"this_property": ["r²SCAN single point with independent-particle optics (18 atoms, 288 k-points, 144-point k-mesh for the optics, 246 bands, k·p interpolation between the k-points): 97 s on 16 vCPUs (AMD EPYC)."]}}